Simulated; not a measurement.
{"step": "CH3C(CH3)NCHCHN* → CH3C(CH2)NCHCHN* + H*", "face": "NiAl(100)", "about": "Part of a network of reactions for the thermal atomic layer deposition of NiAl on itself. The slab was cut from the crystal at rev-vdW-DF2's lattice (a = 2.881 Å), and is 8.6 Å thick, with its lowest 57% of atoms held and Al outermost. In rev-vdW-DF2 its surface energy is 26% above that of the lowest face that was tried, (110), at chemical potentials midway between those of the film's equilibria with its two neighbouring solids. In rev-vdW-DF2's tests of this slab with Cl, CO and an adatom, a finer k-mesh than the energies' moved an energy of adsorption by up to 0.02 eV (1.4%), a wider cell (where the site was the same) by 0.007 eV (0.4%), and more held layers by 0.03 eV (1.9%), where the percentages are of those energies' mean size.", "method": "Plane-wave PAW DFT in our DFT code. rev-vdW-DF2 made the structures and vibrations, from starts that learned potentials proposed, and r²SCAN+rVV10, optB88-vdW and RPBE are single points on those structures. optB88-vdW is close kin to rev-vdW-DF2, so their agreement shows little, and RPBE has no dispersion, so it binds large fragments too weakly. A star marks what is adsorbed. Each fragment is alone in its cell on a clean face, where a film that grows is crowded and rough. Energies are electronic, with no zero-point energy unless they say so. The slab is Al48Ni36, with its lowest 48 atoms held, in a cell of 1.00 nm² by 27.5 Å, with a dipole correction. Its k-mesh is 2×2 shifted for structures and 3×3 shifted for energies, which are extrapolated from a Gaussian smearing of 0.2 eV. Each energy had a search for lower electronic states. rev-vdW-DF2's also tested for a magnet, and the other methods have spin only where it found one. Wavenumbers are with the slab held still, so by the reduced mass the stretch of a bond to one of its atoms is too low, by up to about half where that atom is much the lighter. Reactants and products are each at their lowest found, and apart, from runs that aren't among those timed here. Atoms count as bonded within 1.22 times the sum of their covalent radii plus 0.1 Å, and hollows of different stacking aren't told apart.", "search": "The learned potential PET-MAD began 18 scans and 40 guesses with the bonds half made, and refined the lowest, which it also tried at 24 other places. Another learned potential climbed from 32 copies of the lowest tops. DFT tried 4 of the lowest paths, and a lower one may exist. Moves between sites and conformers are taken to be faster than the step. One calculator jumped between all these structures, which is the likely cause of any warning on its trajectory's energy.", "known_errors": ["Against 15 barriers of small molecules on Ru, Rh, Ir and NiAl, derived from measurements (three are those of functionals that match molecular beams, one of them RPBE), the mean absolute error was 0.41 eV (46% of the mean size) in rev-vdW-DF2, 0.50 (55%) in r²SCAN+rVV10, 0.35 (39%) in optB88-vdW and 0.16 (18%) in RPBE. On average rev-vdW-DF2 put the 7 from the gas 0.56 eV (77%) too low, the 5 splittings on the surface 0.29 eV (31%) too low and the 3 recombinations 0.28 eV (22%) too high. In rev-vdW-DF2, 29 differences between them of over 0.2 eV (0.87 on average) were 58% off, and 86% had the right sign. So rev-vdW-DF2 missed our pass mark (0.2 eV and 25%, with differences under 50% off and 85% right in sign). RPBE met it. Trends between faces are barely tested. No measured case had a halogen, a precursor or a large ligand, or was on Mo or a silicide.", "A random 162 steps were searched again on PET-MAD alone, about three times as hard and from another seed. In rev-vdW-DF2 its top was over 0.1 eV lower (about 14% of a typical barrier) in 24, and that much higher in 11. Only 10 of the lower ones were converged saddles that lead to the products, and those were at most 0.5 eV lower.", "As a test of the program alone, VASP made r²SCAN+rVV10 single points on the same structures for 1099 steps of smaller fragments without spin. Its barriers differed from our DFT code's by a mean 0.004 eV (0.6% of their mean size), and by at most 0.03."], "outcome": "The top is a saddle that was converged on DFT's forces, with a negative curvature along its mode. DFT relaxations from its two sides gave the structures before and after it. Those could stop at 0.05 eV/Å, so either may be a shelf and no true minimum.", "top_above_the_reactants_eV": {"rev-vdW-DF2": 1.15, "r²SCAN+rVV10": 1.18, "optB88-vdW": 1.15, "RPBE": 1.03, "range": "0.15 eV, 13% of their mean size (0.03 eV without RPBE)"}, "reaction_energy_eV": {"rev-vdW-DF2": -0.45, "r²SCAN+rVV10": -0.48, "optB88-vdW": -0.56, "RPBE": -0.37, "range": "0.19 eV, 41% of their mean size (0.11 eV without RPBE)", "signs": "agree"}, "rates": {"about": "By transition-state theory, at kT/h over the highest in free energy of the top and the two sides, with no tunnelling, diffusion or count of equivalent paths. Where two fragments meet, a constant is per site, and is to be multiplied by both coverages. The adsorbate's atoms vibrate harmonically on a rigid slab, with imaginary modes and those under 50 cm⁻¹ raised to that, which understates the entropy of what is loosely bound.", "°C": [200, 300, 400], "forward": {"rev-vdW-DF2_zero_point_change_to_the_top_eV": -0.17, "rev-vdW-DF2_prefactor_over_the_top_at_300_°C_per_s": "2.0e+13", "log10_rate_constant_per_s": {"rev-vdW-DF2": [2.8, 4.7, 6.0], "r²SCAN+rVV10": [2.4, 4.4, 5.8], "optB88-vdW": [2.8, 4.7, 6.0], "RPBE": [4.1, 5.7, 6.9], "range": [1.7, 1.3, 1.1], "range_without_RPBE": [0.4, 0.3, 0.2]}}, "backward": {"rev-vdW-DF2_zero_point_change_to_the_top_eV": -0.02, "rev-vdW-DF2_prefactor_over_the_top_at_300_°C_per_s": "3.2e+13", "log10_rate_constant_per_s": {"rev-vdW-DF2": [-3.4, -0.4, 1.7], "r²SCAN+rVV10": [-4.1, -1.0, 1.2], "optB88-vdW": [-4.5, -1.4, 0.9], "RPBE": [-1.3, 1.3, 3.2], "range": [3.2, 2.7, 2.3], "range_without_RPBE": [1.1, 1.0, 0.8]}}}, "in_rev-vdW-DF2": {"apart": {"CH3C(CH3)NCHCHN*": "C to 1 Al (×2); N to 1 Al; N to 2 Al", "CH3C(CH2)NCHCHN*": "C to 1 Al (×2); N to 2 Al (×2)", "H*": "H to 1 Al"}, "along_the_path": {"before": {"eV_against_the_top_on_the_structures_mesh": -0.62, "parting_C1–H4_Å": 1.11, "bonded": "N to 1 Al; C to 1 Al (×2); N to 2 Al"}, "top": {"eV_against_the_top_on_the_structures_mesh": 0.0, "parting_C1–H4_Å": 1.6, "bonded": "H to 1 Al; N to 1 Al; C to 1 Al; N to 2 Al"}, "after": {"eV_against_the_top_on_the_structures_mesh": -0.45, "parting_C1–H4_Å": 3.24, "bonded": "H to 1 Al; N to 1 Al; C to 1 Al; N to 2 Al"}}, "at_the_top": {"bonds_to_the_slab_Å": {"H4–Al(s)": [1.75], "N10–Al(s)": [1.89], "C11–Al(s)": [2.29], "N15–Al(s)": [1.92, 1.94]}, "own_bonds_Å": {"C1–C5": 1.39, "C5–C6": 1.5, "C5–N10": 1.38, "N10–C11": 1.44, "C11–C13": 1.42, "C13–N15": 1.33}, "bader_charge_e": -2.68, "bader_charges_e": {"C1": -0.06, "C5": 0.42, "C6": 0.02, "N10": -1.38, "C11": -0.07, "C13": 0.47, "N15": -1.74}, "work_function_eV": {"clean": 4.22, "with_it": 3.71}, "largest_move_of_a_slab_atom_Å": 0.22, "wavenumbers_cm-1": "912i 57 104 135 146 177 230 254 293 356 364 386 456 481 519 577 674 704 768 811 868 883 929 991 998 1005 1069 1111 1145 1291 1309 1329 1348 1365 1419 1431 1440 1509 2890 2922 2960 2970 2992 3032 3111", "structure_Å": "C1 0.00 0.00 2.90; H2 0.79 -0.50 2.33; H3 0.33 0.60 3.75; H4 -0.04 1.14 1.78; C5 -1.25 -0.60 2.95; C6 -2.19 -0.37 4.10; H7 -2.43 -1.30 4.63; H8 -3.15 0.06 3.76; H9 -1.73 0.32 4.83; N10 -1.69 -1.32 1.86; C11 -2.74 -2.28 2.07; H12 -2.51 -3.07 2.80; C13 -4.11 -1.87 2.04; H14 -4.81 -2.62 2.46; N15 -4.63 -0.83 1.39; Al(s) 0.09 1.48 0.06; Al(s) -1.40 -1.02 0.02; Al(s) -3.01 -3.35 0.05; Al(s) -5.55 -1.69 -0.06; Al(s) -3.92 0.44 0.11"}}, "run_times": ["a search for a fragment's poses with the learned potential PET-MAD (99 atoms): 657 s on 16 vCPUs (AMD EPYC).", "a search for a step's saddles with the learned potential PET-MAD (99 atoms): 945 s on 16 vCPUs (AMD EPYC).", "rev-vdW-DF2 search for a saddle and its ends in our DFT code, with the learned potential PET-MAD choosing the steps, 2 runs (99 atoms): 407 to 1,509 s each on 16 vCPUs (AMD EPYC, Intel Xeon).", "rev-vdW-DF2 relaxation of a slab in our DFT code (84 atoms): 53 s on 16 vCPUs (Intel Xeon).", "rev-vdW-DF2 single point on a slab in our DFT code, with a search for lower electronic states, 3 runs (84 to 99 atoms): 37 to 1,354 s each on 16 vCPUs (AMD EPYC, Intel Xeon).", "r²SCAN+rVV10 single point on a slab in our DFT code, with a search for lower electronic states, 2 runs (84 to 99 atoms): 126 to 130 s each on 16 vCPUs (AMD EPYC).", "optB88-vdW single point on a slab in our DFT code, with a search for lower electronic states, 2 runs (84 to 99 atoms): 73 to 89 s each on 16 vCPUs (Intel Xeon).", "RPBE single point on a slab in our DFT code, with a search for lower electronic states, 2 runs (84 to 99 atoms): 44 to 106 s each on 16 vCPUs (Intel Xeon).", "searches for saddles and their ends with a learned potential, and not DFT (99 atoms): 23 s on one shared H100.", "rev-vdW-DF2 force constants of an adsorbate by finite differences in our DFT code, 3 runs (99 atoms): 585 to 1,407 s each on 16 vCPUs (AMD EPYC, Intel Xeon)."]}